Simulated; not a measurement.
{"title": "Inhibitor's displacement, on α-cristobalite SiO₂(101) with 4.9 single silanols per nm²: first SiMe₃(NMe₂) binds at O–H and loses NMe₂ as HNMe₂; and in this step AlCl₃ monomer displaces the grafted silyl group, which leaves with Cl", "sort": "inhibitor's displacement", "process": "Steps of this sort occur in area-selective deposition. These molecules and this surface are one of many combinations that were calculated for comparison, and need not be a working process.", "equation": "O–SiMe₃* + AlCl₃ → O–AlCl₂* + SiMe₃Cl", "notation": "A star marks what is bound to the surface. The atoms before a grafted atom count the surface's hydrogens that its ligands have taken, and it may be bonded to more. Me is methyl and NMe₂ is dimethylamido. AlCl₃ arrives as a monomer. Such compounds can form dimers or chains, and the energies leave out what it takes to part those.", "surface": "α-cristobalite SiO₂(101) with 4.9 single silanols per nm², carrying the product of O–H* + SiMe₃(NMe₂) → O–SiMe₃* + HNMe₂. Its Si atom is bonded to one O of the face's own", "molecules": ["SiMe₃(NMe₂), (dimethylamino)trimethylsilane (DMATMS)", "AlCl₃, aluminium trichloride"], "series": [{"series": "on α-cristobalite SiO₂(101) with 4.9 single silanols per nm²: first SiMe₃(NMe₂) binds at O–H and loses NMe₂ as HNMe₂; and in this step MCl₃ displaces the grafted silyl group, which leaves with Cl", "what_changes": "the central atom M", "here": "Al (monomer)"}, {"series": "on α-cristobalite SiO₂(101) with 4.9 single silanols per nm²: first SiMe₃(NMe₂) binds at O–H and loses NMe₂ as HNMe₂; and in this step AlL₃ displaces the grafted silyl group, which leaves with L", "what_changes": "the ligand L", "here": "Cl (monomer)"}], "method": {"slab": "The slab was cut from the bulk crystal, with two sheets of tetrahedra. Its lowest layers are held at the bulk's places, and their cut bonds are capped with H. Its top was annealed with the learned potential PET-MAD-S 1.6, and r²SCAN+rVV10 then chose among several forms. The cell has r²SCAN+rVV10's own lattice constants. For this record DFT relaxed all but the 40 held atoms of the slab's 124 (Si₃₃C₃H₂₄O₆₄), in a periodic cell of 12.86 by 12.86 Å at 99° (1.63 nm²) that is 25 Å high.", "dft": "Plane-wave PAW DFT in our DFT code, with a cutoff of 540 eV (around which the plane waves fade out), the Γ point alone, Gaussian smearing of 0.01 eV and a dipole correction. Each gas is one molecule in a box, at the same cutoff. Structures were converged on r²SCAN+rVV10's own forces, to 0.03 eV/Å unless a doubt says otherwise, by our optimiser, in which a learned potential only chooses the next point. Each energy is then a single point with a search for lower electronic states, magnetic ones included. The values in HSE06-D3(BJ), rev-vdW-DF2, RPBE and ωB97M-V are such single points on r²SCAN+rVV10's structures, and not those methods' own minima or saddles. RPBE has no dispersion term, so can put a state that dispersion binds, as it does a large adsorbed molecule, far too high.", "search": "Paths were searched with the potential PET-MAD (PET-MAD-S 1.6, learned from r²SCAN without spin), with D3(BJ) added. From 2 choices of reacting atoms it relaxed 280 poses with the bonds half made, tried to climb from 36 of them to saddles, and drove the bonds from 20 other starts, and found 5 paths, repeats included. A second learned potential made 176 further searches for saddles and relaxed 200 poses of the adsorbed gas. The path that is given began as the second potential's proposal. 6 of the lowest paths were then tried in DFT. The record gives one that runs downhill from the gas if there is one, and otherwise the lowest, preferring those without side reactions. Each saddle has a negative curvature in DFT, and was followed down on both sides. A lower path, or another reaction altogether, may exist. Any barrier between the gas and the path's start wasn't searched for in DFT.", "clusters": "A value “on a cluster” is the slab's in ωB97M-V, plus the named method's less ωB97M-V's on C3H16AlCl3O2Si3, which is cut from each structure around the reacting atoms, with H on its 6 cut bonds. A gas is its own cluster. Those runs are our DFT code's, all-electron and scalar-relativistic, with the functionals in x2c-TZVPPall with added diffuse functions, and with no counterpoise correction. CCSD(T) is on restricted Hartree–Fock orbitals, with a frozen core and frozen natural orbitals, in x2c-TZVPPall, and MP2 adds the step to x2c-QZVPPall with diffuse functions, without extrapolating. Whatever the cluster leaves out, such as most of a molecule's binding by dispersion, stays the hybrid's. As a test of the cut, the change from r²SCAN+rVV10 to ωB97M-V in the barrier differs by 0.01 eV between cluster and slab, or 1% of that value.", "zero_point_terms": "They are harmonic, from the vibrations of 21 atoms at and around the reacting bonds, with all the others held. Each is for r²SCAN+rVV10's own states, and needn't suit a method whose value is between others.", "warnings": "The optimiser's points go through the program's interface for dynamics, which can warn of a trajectory's energy whenever the search jumps to an unrelated structure. A real change of electronic state at a given structure shows against its single point, and is then listed as a doubt."}, "known_errors": ["This sort of step hasn't been checked against measurements. Where 17 of our saddles' energies from the gas were set against experiments, mostly for small molecules on silicon and metals, r²SCAN+rVV10 was off by 0.38 eV on average (70% of their mean size), and too low in 16. On the same structures the error was 0.30 eV (55%) in rev-vdW-DF2, 0.28 eV (51%) in RPBE.", "In 97 random steps of this kind, searched with one potential, a second search with twice the tries found a path more than 0.1 eV lower, or one with no barrier, in 16, where barriers averaged 0.9 eV. Three slower ones hadn't ended, and neither search can find a mechanism that wasn't among its routes.", "On our structures, mostly of non-metals, VASP's single points repeated 133 of r²SCAN+rVV10's barriers to 0.008 eV on average (1% of their mean size), and 159 reaction energies to 0.012 eV (1%). A finer k-mesh moved such values by under 0.01 eV on average (under 1%), and by 0.17 eV at most.", "Energies are electronic ones, extrapolated to no smearing, with no zero-point, thermal or entropy terms and no spin–orbit coupling. They hold for this slab and coverage, and the slab's size wasn't varied for this case."], "doubts": ["Some of these results are doubtful; see the notes after them."], "reacting_bonds": {"site_and_mechanism": "across the silyl group's Si–O bond", "bonds_to_form": ["Al125–O98", "Si112–Cl127"], "bonds_to_break": ["Si112–O98"], "bonds_free_to_break_or_stay": ["Al125–Cl127"]}, "outcome": "Two saddles were found on the path.", "values": [{"quantity": "barrier", "definition": "The energy of saddle 2 less that of the adsorbed complex. It's the path's largest rise from a minimum to a later saddle. The path itself starts 0.47 eV above the latter, and no barrier between those two was calculated. In CCSD(T) on a cluster, HSE06-D3(BJ) and RPBE, another of the path's saddles or minima gives a larger value, which is the one given.", "eV": {"r²SCAN+rVV10": 1.33, "CCSD(T) on a cluster": 1.43, "HSE06-D3(BJ)": 1.39, "rev-vdW-DF2": 1.22, "RPBE": 1.28, "ωB97M-V": 1.33}, "agreement": "The slab's 4 methods with dispersion span 0.17 eV, or 13% of r²SCAN+rVV10's value.", "zero_point_term_to_add_eV": {"r²SCAN+rVV10": -0.02}}, {"quantity": "saddle's energy from the gas", "definition": "The energy of saddle 2 less that of the reactants apart. It's negative where the saddle lies below the gas's level. In CCSD(T) on a cluster, HSE06-D3(BJ) and RPBE, another of the path's saddles or minima gives a larger value, which is the one given.", "eV": {"r²SCAN+rVV10": -0.32, "CCSD(T) on a cluster": -0.2, "HSE06-D3(BJ)": -0.33, "rev-vdW-DF2": -0.23, "RPBE": 0.67, "ωB97M-V": -0.33}, "agreement": "The slab's 4 methods with dispersion agree on the sign, and span 0.10 eV, or 31% of r²SCAN+rVV10's value. RPBE, without dispersion, has the opposite sign to r²SCAN+rVV10.", "zero_point_term_to_add_eV": {"r²SCAN+rVV10": 0.03}}, {"quantity": "reverse barrier", "definition": "The energy of saddle 2 less that of the path's end. It's the largest such rise on the way back from the path's end. In CCSD(T) on a cluster, HSE06-D3(BJ) and RPBE, another of the path's saddles or minima gives a larger value, which is the one given.", "eV": {"r²SCAN+rVV10": 1.15, "CCSD(T) on a cluster": 1.2, "HSE06-D3(BJ)": 1.17, "rev-vdW-DF2": 1.09, "RPBE": 1.03, "ωB97M-V": 1.1}, "agreement": "The slab's 4 methods with dispersion span 0.08 eV, or 7% of r²SCAN+rVV10's value.", "zero_point_term_to_add_eV": {"r²SCAN+rVV10": 0.0}}, {"quantity": "adsorption energy", "definition": "The energy of the adsorbed complex less that of the reactants apart. It's negative where the gas binds, before it reacts. Only places near the reacting sites were searched.", "eV": {"r²SCAN+rVV10": -1.66, "CCSD(T) on a cluster": -1.63, "HSE06-D3(BJ)": -1.72, "rev-vdW-DF2": -1.45, "RPBE": -0.61, "ωB97M-V": -1.66}, "agreement": "The slab's 4 methods with dispersion agree on the sign, and span 0.27 eV, or 16% of r²SCAN+rVV10's value. RPBE, without dispersion, has the same sign as r²SCAN+rVV10.", "zero_point_term_to_add_eV": {"r²SCAN+rVV10": 0.04}}, {"quantity": "reaction energy", "definition": "The energy of the products apart less that of the reactants apart. It's negative where the step releases energy. The surface after was relaxed from this path's end, and may not be in its lowest form.", "eV": {"r²SCAN+rVV10": -0.87, "CCSD(T) on a cluster": -0.81, "HSE06-D3(BJ)": -0.79, "rev-vdW-DF2": -0.76, "RPBE": -0.57, "ωB97M-V": -0.81}, "agreement": "The slab's 4 methods with dispersion agree on the sign, and span 0.11 eV, or 13% of r²SCAN+rVV10's value. RPBE, without dispersion, has the same sign as r²SCAN+rVV10.", "zero_point_term_to_add_eV": {"r²SCAN+rVV10": 0.02}}, {"quantity": "reaction energy to the lowest product found", "definition": "The same equation's energy, to the lowest product of a separate search over sites and conformers, which a learned potential proposed and DFT relaxed. No path to that product was calculated. This case's series take this value. Its route or site, before it relaxed: across the silyl group's Si–O bond. In it O98 is bonded to Si74 and Al125; Al125 is bonded to O98, O105, Cl127 and Cl128.", "eV": {"r²SCAN+rVV10": -0.97, "HSE06-D3(BJ)": -0.9, "rev-vdW-DF2": -0.85, "RPBE": -0.74, "ωB97M-V": -0.91}, "agreement": "The slab's 4 methods with dispersion agree on the sign, and span 0.12 eV, or 12% of r²SCAN+rVV10's value. RPBE, without dispersion, has the same sign as r²SCAN+rVV10."}, {"quantity": "reaction energy before anything leaves", "definition": "The energy of the path's end less that of the reactants apart.", "eV": {"r²SCAN+rVV10": -1.47, "CCSD(T) on a cluster": -1.4, "HSE06-D3(BJ)": -1.5, "rev-vdW-DF2": -1.31, "RPBE": -0.37, "ωB97M-V": -1.43}, "agreement": "The slab's 4 methods with dispersion agree on the sign, and span 0.19 eV, or 13% of r²SCAN+rVV10's value. RPBE, without dispersion, has the same sign as r²SCAN+rVV10.", "zero_point_term_to_add_eV": {"r²SCAN+rVV10": 0.03}}, {"quantity": "desorption energy of what leaves", "definition": "The energy of the products apart less that of the path's end. It includes the surface's relaxation afterwards, and no barrier to it was searched for.", "eV": {"r²SCAN+rVV10": 0.6, "CCSD(T) on a cluster": 0.59, "HSE06-D3(BJ)": 0.71, "rev-vdW-DF2": 0.56, "RPBE": -0.21, "ωB97M-V": 0.62}, "agreement": "The slab's 4 methods with dispersion agree on the sign, and span 0.15 eV, or 25% of r²SCAN+rVV10's value. RPBE, without dispersion, has the opposite sign to r²SCAN+rVV10.", "zero_point_term_to_add_eV": {"r²SCAN+rVV10": -0.01}}], "rate_constants": {"about": "log₁₀ of rates in s⁻¹ over one saddle at one site, by harmonic transition-state theory. Each takes its method's energies, and r²SCAN+rVV10's quantum vibrations of the atoms that the zero-point terms cover, with those under 50 cm⁻¹ raised to that. The spread is that of the methods with dispersion. It isn't the whole error, since tunnelling, other paths, anharmonic motion and the other atoms' entropy are left out. None is given where a barrier is too low for the theory, or from a molecule that the method binds by under 3kT. They haven't been checked against measurements, and aren't rates of growth or etching.", "tables": [{"of": "From the gas over saddle 2. It's for a free site and an ideal gas at 1 Torr, and holds while adsorbed molecules mostly desorb again. None is given where they would mostly fill the site. In RPBE another saddle or minimum gives a larger rise, so there the step is probably slower.", "rates": [{"celsius": 300, "log10_per_second": {"r²SCAN+rVV10": null, "CCSD(T) on a cluster": null, "HSE06-D3(BJ)": null, "rev-vdW-DF2": 1.7, "RPBE": -5.7, "ωB97M-V": null}}, {"celsius": 400, "log10_per_second": {"r²SCAN+rVV10": 2.2, "CCSD(T) on a cluster": 1.4, "HSE06-D3(BJ)": null, "rev-vdW-DF2": 1.5, "RPBE": -4.7, "ωB97M-V": 2.3}}]}, {"of": "From the adsorbed complex over saddle 2. The molecule can desorb instead, so this doesn't rank gases by how readily they react. In RPBE another saddle or minimum gives a larger rise, so there the step is probably slower.", "rates": [{"celsius": 100, "log10_per_second": {"r²SCAN+rVV10": -5.5, "CCSD(T) on a cluster": -6.6, "HSE06-D3(BJ)": -6.1, "rev-vdW-DF2": -4.0, "RPBE": -4.0, "ωB97M-V": -5.4}, "spread_in_decades": 2.6}, {"celsius": 200, "log10_per_second": {"r²SCAN+rVV10": -1.7, "CCSD(T) on a cluster": -2.6, "HSE06-D3(BJ)": -2.2, "rev-vdW-DF2": -0.6, "RPBE": -0.5, "ωB97M-V": -1.7}, "spread_in_decades": 2.0}, {"celsius": 300, "log10_per_second": {"r²SCAN+rVV10": 0.7, "CCSD(T) on a cluster": 0.0, "HSE06-D3(BJ)": 0.4, "rev-vdW-DF2": 1.7, "RPBE": 1.8, "ωB97M-V": 0.8}, "spread_in_decades": 1.7}, {"celsius": 400, "log10_per_second": {"r²SCAN+rVV10": 2.5, "CCSD(T) on a cluster": 1.9, "HSE06-D3(BJ)": 2.2, "rev-vdW-DF2": 3.3, "RPBE": 3.3, "ωB97M-V": 2.5}, "spread_in_decades": 1.4}]}, {"of": "Backwards from the path's end over saddle 2. The molecule can desorb instead, so this doesn't rank gases by how readily they react. In RPBE another saddle or minimum gives a larger rise, so there the step is probably slower.", "rates": [{"celsius": 100, "log10_per_second": {"r²SCAN+rVV10": -3.3, "CCSD(T) on a cluster": -3.7, "HSE06-D3(BJ)": -3.4, "rev-vdW-DF2": -2.5, "RPBE": null, "ωB97M-V": -2.6}, "spread_in_decades": 1.2}, {"celsius": 200, "log10_per_second": {"r²SCAN+rVV10": 0.0, "CCSD(T) on a cluster": -0.3, "HSE06-D3(BJ)": 0.0, "rev-vdW-DF2": 0.7, "RPBE": null, "ωB97M-V": 0.5}, "spread_in_decades": 1.0}, {"celsius": 300, "log10_per_second": {"r²SCAN+rVV10": 2.2, "CCSD(T) on a cluster": 1.9, "HSE06-D3(BJ)": 2.1, "rev-vdW-DF2": 2.7, "RPBE": null, "ωB97M-V": 2.6}, "spread_in_decades": 0.8}, {"celsius": 400, "log10_per_second": {"r²SCAN+rVV10": 3.7, "CCSD(T) on a cluster": 3.5, "HSE06-D3(BJ)": 3.7, "rev-vdW-DF2": 4.2, "RPBE": null, "ωB97M-V": 4.1}, "spread_in_decades": 0.7}]}]}, "notes": ["Where two minima follow each other on the path, the saddle between them wasn't located. They can differ in conformation or in bonding."], "states": {"about": "All of these are r²SCAN+rVV10's, unless a key names another method. An atom's number is its place in the cell, and a bonded neighbour is any atom within about 1.3 times the sum of the covalent radii, which at a saddle can be a mere contact. Energies count from the surface before the step, with any arriving gas far away. An imaginary wavenumber is from DFT's curvature along a direction that the optimiser's model gave, so its size is a lower limit. Stiff vibrations are the harmonic ones above 1300 cm⁻¹, of the atoms around the reacting bonds alone. A slab's gap and edges are those of the whole thin slab at its k-points, surface states and underside included, so they aren't the material's own. Where a molecule has no bound empty level, its LUMO is a state of its box. The dipole is the whole cell's, and is positive where its positive end is on top.", "in_order": [{"state": "the surface before the step", "is": "a minimum", "lengths_Å": {"Si112–O98": 1.67}, "bonded_neighbours_Å": {"O98": "Si74 1.60, Si112 1.67", "Si112": "O98 1.67, C121 1.86, C117 1.86, C113 1.86"}, "bader_charges_e": {"O98": -1.69, "Si112": 3.05}, "gap_eV": {"r²SCAN+rVV10": 5.97, "HSE06-D3(BJ)": 6.82}, "band_edges_from_the_vacuum_eV": {"r²SCAN+rVV10": {"highest_filled": -7.32, "lowest_empty": -1.35}, "HSE06-D3(BJ)": {"highest_filled": -7.99, "lowest_empty": -1.17}}, "dipole_e_Å": 0.13}, {"state": "the arriving gas", "is": "a molecule of AlCl₃", "lengths_Å": {"Al125–Cl127": 2.07}, "bonded_neighbours_Å": {"Al125": "Cl127 2.07, Cl128 2.07, Cl126 2.07", "Cl127": "Al125 2.07"}, "bader_charges_e": {"Al125": 2.44, "Cl127": -0.81}, "homo_lumo_gap_eV": {"r²SCAN+rVV10": 6.51, "HSE06-D3(BJ)": 7.14}}, {"state": "the adsorbed complex", "is": "a minimum off the path, the lowest that was found with the gas whole, which may lie at another site", "energy_eV": -1.66, "lengths_Å": {"Al125–Cl127": 2.09, "Al125–O105": 1.89, "Al125–Si82": 3.26}, "bonded_neighbours_Å": {"Si82": "O80 1.59, O86 1.60, O58 1.60, O105 1.70", "O105": "H109 0.97, Si82 1.70, Al125 1.89", "Al125": "O105 1.89, Cl127 2.09, Cl126 2.12, Cl128 2.13", "Cl127": "Al125 2.09"}, "bader_charges_e": {"Si82": 3.36, "O105": -1.52, "Al125": 2.5, "Cl127": -0.83, "sum over the atoms from the gas": 0.03}, "gap_eV": {"r²SCAN+rVV10": 5.81, "HSE06-D3(BJ)": 6.71}, "dipole_e_Å": -0.39, "other_bonds_since_the_reactants": "O105–Al125 formed"}, {"state": "the path's start", "is": "a minimum", "energy_eV": -1.19, "lengths_Å": {"Al125–O98": 3.98, "Si112–Cl127": 3.71, "Si112–O98": 1.82, "Al125–Cl127": 2.19}, "other_bonds_since_the_reactants": "O98–H109 and O105–Al125 formed, and O105–H109 parted"}, {"state": "saddle 1", "is": "a saddle", "energy_eV": -0.35, "lengths_Å": {"Al125–O98": 3.64, "Si112–Cl127": 2.64, "Si112–O98": 2.3, "Al125–Cl127": 2.23}, "angles_deg": {"Si112–O98–Al125": 82, "Cl127–Al125–O98": 51, "O98–Si112–Cl127": 70, "Al125–Cl127–Si112": 111}, "imaginary_wavenumber_per_cm": 128, "bonded_neighbours_Å": {"O98": "H109 0.97, Si74 1.67", "Si112": "C121 1.84, C117 1.85, C113 1.86, Cl127 2.64", "Al125": "O105 1.70, Cl126 2.10, Cl128 2.16, Cl127 2.23", "Cl127": "Al125 2.23, Si112 2.64"}, "bader_charges_e": {"O98": -1.47, "Si112": 2.85, "Al125": 2.52, "Cl127": -0.77}, "gap_eV": {"r²SCAN+rVV10": 5.22, "HSE06-D3(BJ)": 6.1}, "dipole_e_Å": -0.17, "other_bonds_since_the_reactants": "O98–H109 and O105–Al125 formed, and O105–H109 parted"}, {"state": "intermediate 1", "is": "a minimum", "energy_eV": -0.9, "lengths_Å": {"Al125–O98": 4.27, "Si112–Cl127": 2.21, "Si112–O98": 3.39, "Al125–Cl127": 2.33}, "other_bonds_since_the_reactants": "O98–H109 and O105–Al125 formed, and O105–H109 parted"}, {"state": "intermediate 2", "is": "a minimum", "energy_eV": -0.82, "lengths_Å": {"Al125–O98": 3.96, "Si112–Cl127": 2.21, "Si112–O98": 3.5, "Al125–Cl127": 2.34}, "other_bonds_since_the_reactants": "O98–H109 and O105–Al125 formed, and O105–H109 parted"}, {"state": "saddle 2", "is": "a saddle", "energy_eV": -0.32, "lengths_Å": {"Al125–O98": 2.55, "Si112–Cl127": 2.16, "Si112–O98": 3.72, "Al125–Cl127": 2.58}, "angles_deg": {"Si112–O98–Al125": 80, "Cl127–Al125–O98": 69, "O98–Si112–Cl127": 51, "Al125–Cl127–Si112": 120}, "imaginary_wavenumber_per_cm": 49, "bonded_neighbours_Å": {"O98": "H109 0.97, Si74 1.66", "Si112": "C117 1.85, C113 1.85, C121 1.85, Cl127 2.16", "Al125": "O105 1.71, Cl126 2.10, Cl128 2.15, Cl127 2.58", "Cl127": "Si112 2.16, Al125 2.58"}, "bader_charges_e": {"O98": -1.48, "Si112": 2.92, "Al125": 2.52, "Cl127": -0.81}, "gap_eV": {"r²SCAN+rVV10": 5.76, "HSE06-D3(BJ)": 6.6}, "dipole_e_Å": -0.07, "other_bonds_since_the_reactants": "O98–H109 and O105–Al125 formed, and O105–H109 parted"}, {"state": "the path's end", "is": "a minimum", "energy_eV": -1.47, "lengths_Å": {"Al125–O98": 1.92, "Si112–Cl127": 2.13, "Si112–O98": 4.02, "Al125–Cl127": 4.16}, "bonded_neighbours_Å": {"O98": "H109 1.00, Si74 1.70, Al125 1.92", "Si112": "C113 1.85, C121 1.85, C117 1.85, Cl127 2.13", "Al125": "O105 1.70, O98 1.92, Cl126 2.10, Cl128 2.15", "Cl127": "Si112 2.13"}, "bader_charges_e": {"O98": -1.55, "Si112": 2.94, "Al125": 2.54, "Cl127": -0.77}, "gap_eV": {"r²SCAN+rVV10": 5.99, "HSE06-D3(BJ)": 6.87}, "dipole_e_Å": -0.14, "other_bonds_since_the_reactants": "O98–H109 and O105–Al125 formed, and O105–H109 parted"}, {"state": "the surface after the step", "is": "a minimum", "lengths_Å": {"Al125–O98": 1.93}, "stiff_vibrations_per_cm": [3221], "bonded_neighbours_Å": {"O98": "H109 1.00, Si74 1.70, Al125 1.93", "Al125": "O105 1.71, O98 1.93, Cl126 2.10, Cl128 2.13"}, "bader_charges_e": {"O98": -1.54, "Al125": 2.54}, "gap_eV": {"r²SCAN+rVV10": 5.93, "HSE06-D3(BJ)": 6.82}, "band_edges_from_the_vacuum_eV": {"r²SCAN+rVV10": {"highest_filled": -7.99, "lowest_empty": -2.06}, "HSE06-D3(BJ)": {"highest_filled": -8.65, "lowest_empty": -1.83}}, "dipole_e_Å": -0.52, "other_bonds_since_the_reactants": "O98–H109 and O105–Al125 formed, and O105–H109 parted"}, {"state": "the leaving gas", "is": "a molecule of SiC₃H₉Cl", "lengths_Å": {"Si112–Cl127": 2.08}, "bonded_neighbours_Å": {"Si112": "C121 1.86, C117 1.86, C113 1.86, Cl127 2.08", "Cl127": "Si112 2.08"}, "bader_charges_e": {"Si112": 2.96, "Cl127": -0.81}, "homo_lumo_gap_eV": {"r²SCAN+rVV10": 7.09, "HSE06-D3(BJ)": 7.36}}]}, "structures": {"about": "Positions in Å of the reacting groups and the atoms that hold them, with the vacuum along +z. The slab is periodic in its plane, so two bonded atoms may be printed a cell apart. The minima and saddles are r²SCAN+rVV10's.", "the path's start": "Si74 1.17 10.54 12.53; O98 1.22 10.77 14.23; O105 1.05 15.00 14.25; H109 1.70 11.58 14.64; Si112 0.91 9.51 15.51; C113 0.77 10.37 17.14; H114 1.72 10.73 17.51; H115 0.05 11.19 17.13; H116 0.40 9.60 17.83; C117 -0.70 8.76 15.02; H118 -0.86 7.87 15.63; H119 -0.75 8.46 13.97; H120 -1.53 9.45 15.21; C121 2.37 8.38 15.51; H122 2.37 7.86 16.47; H123 3.30 8.94 15.44; H124 2.36 7.63 14.73; Al125 1.06 14.40 15.84; Cl126 1.52 15.80 17.34; Cl127 2.58 12.82 15.77; Cl128 -0.87 13.46 16.18", "saddle 1": "Si74 1.18 10.62 12.39; O98 1.37 11.20 13.94; O105 1.15 14.73 14.21; H109 2.07 11.86 14.06; Si112 1.16 10.28 16.04; C113 0.81 10.61 17.83; H114 1.69 10.90 18.39; H115 0.04 11.38 17.96; H116 0.41 9.67 18.24; C117 -0.40 9.59 15.32; H118 -0.83 8.92 16.07; H119 -0.25 9.03 14.40; H120 -1.13 10.37 15.13; C121 2.71 9.29 15.82; H122 2.56 8.36 16.37; H123 3.57 9.80 16.25; H124 2.92 9.04 14.78; Al125 0.96 14.28 15.84; Cl126 1.36 15.80 17.23; Cl127 2.39 12.61 16.18; Cl128 -0.97 13.35 16.16", "saddle 2": "Si74 1.11 10.64 12.22; O98 0.89 11.61 13.55; O105 1.23 14.40 14.14; H109 0.03 12.04 13.46; Si112 1.06 9.31 16.47; C113 0.53 9.68 18.20; H114 1.38 9.80 18.87; H115 -0.07 10.59 18.24; H116 -0.09 8.86 18.58; C117 -0.37 9.18 15.30; H118 -1.01 8.37 15.67; H119 -0.06 8.91 14.29; H120 -0.97 10.09 15.27; C121 2.21 7.87 16.32; H122 1.67 6.94 16.53; H123 3.04 7.94 17.02; H124 2.63 7.79 15.31; Al125 1.36 13.28 15.42; Cl126 2.68 14.07 16.85; Cl127 2.36 10.96 15.97; Cl128 -0.64 12.82 16.08", "the path's end": "Si74 1.12 10.71 12.37; O98 1.37 11.40 13.90; O105 1.15 14.43 14.00; H109 1.77 10.73 14.53; Si112 0.52 8.55 16.60; C113 0.40 9.63 18.10; H114 1.25 9.48 18.77; H115 0.38 10.68 17.82; H116 -0.51 9.41 18.65; C117 -0.86 8.86 15.40; H118 -1.80 8.48 15.81; H119 -0.69 8.36 14.44; H120 -1.00 9.92 15.21; C121 0.73 6.75 17.00; H122 -0.18 6.36 17.48; H123 1.57 6.59 17.68; H124 0.90 6.17 16.09; Al125 1.08 13.00 14.92; Cl126 2.52 12.80 16.44; Cl127 2.33 9.09 15.62; Cl128 -0.90 12.67 15.70"}, "notes_on_the_results": {"doubts": ["The path's start lies 0.47 eV above the adsorbed complex. No path up to it was converged, so a higher saddle may lie there. Or a much easier way may start from that complex.", "By the path's start, O105–H109 parted too. The equation doesn't show that, and the energies include it."]}, "run_times": ["search for the lowest product with the learned potential PET-MAD and D3(BJ), 2 runs (128 to 134 atoms): 518 to 604 s each on 16 vCPUs (AMD EPYC, Intel Xeon).", "first guesses at the step's saddles with the learned potential PET-MAD and D3(BJ), 2 runs (128 to 134 atoms): 273 to 427 s each on 16 vCPUs (Intel Xeon).", "relaxations with a learned potential, and not DFT, 3 runs (114 to 128 atoms): 37 to 59 s each on one shared H100.", "checks of the proposed structures with the learned potential PET-MAD and D3(BJ), 3 runs (128 to 134 atoms): 56 to 264 s each on 8 vCPUs (AMD EPYC, Intel Xeon).", "r²SCAN+rVV10 relaxation in our DFT code, with the learned potential PET-MAD choosing the steps, 17 runs (112 to 128 atoms): 32 to 447 s each on 16 vCPUs (AMD EPYC, AMD EPYC 9755, Intel Xeon).", "r²SCAN+rVV10 single point in our DFT code, with a search for lower electronic states, 23 runs (112 to 128 atoms): 43 to 162 s each on 16 vCPUs (AMD EPYC, AMD EPYC 9755, Intel Xeon).", "r²SCAN+rVV10 relaxation of a molecule in our DFT code, with the learned potential PET-MAD choosing the steps, 3 runs (4 to 22 atoms): 16 to 95 s each on 8 vCPUs (AMD EPYC, Intel Xeon).", "r²SCAN+rVV10 single point of a molecule in our DFT code, with a search for lower electronic states, 3 runs (4 to 22 atoms): 17 to 106 s each on 8 vCPUs (AMD EPYC, Intel Xeon).", "search for the step's paths with the learned potential PET-MAD and D3(BJ) (128 atoms): 5,131 s on 16 vCPUs (AMD EPYC).", "searches for saddles and their ends with a learned potential, and not DFT, 3 runs (128 atoms): 50 to 338 s each on one shared H100.", "turning groups about their bonds, with no energies: 2 s on 4 vCPUs (Intel Xeon).", "r²SCAN+rVV10 search for saddles and their ends in our DFT code, with the learned potential PET-MAD choosing the steps (128 atoms): 3,376 s on 16 vCPUs (Intel Xeon).", "rev-vdW-DF2 single point in our DFT code, with a search for lower electronic states, 2 runs (114 to 124 atoms): 50 to 80 s each on 16 vCPUs (AMD EPYC).", "RPBE single point in our DFT code, with a search for lower electronic states, 2 runs (114 to 124 atoms): 28 to 63 s each on 16 vCPUs (AMD EPYC, Intel Xeon).", "HSE06-D3(BJ) single point in our DFT code, with a search for lower electronic states (114 atoms): 204 s on 16 vCPUs (AMD EPYC).", "ωB97M-V single point in our DFT code, with a search for lower electronic states (114 atoms): 1,454 s on 16 vCPUs (Intel Xeon).", "rev-vdW-DF2 single point of a molecule in our DFT code, with a search for lower electronic states, 2 runs (4 to 14 atoms): 15 to 47 s each on 8 vCPUs (AMD EPYC, AMD EPYC 9755).", "RPBE single point of a molecule in our DFT code, with a search for lower electronic states, 2 runs (4 to 14 atoms): 9 to 18 s each on 8 vCPUs (AMD EPYC, AMD EPYC 9755).", "HSE06-D3(BJ) single point of a molecule in our DFT code, with a search for lower electronic states, 2 runs (4 to 14 atoms): 15 to 150 s each on 8 vCPUs (AMD EPYC, Intel Xeon).", "ωB97M-V single point of a molecule in our DFT code, with a search for lower electronic states, 2 runs (4 to 14 atoms): 33 to 193 s each on 8 vCPUs (AMD EPYC, AMD EPYC 9755).", "HSE06-D3(BJ) single point in our DFT code, with a search for lower electronic states (124 atoms): 18 s on one H200.", "ωB97M-V single point in our DFT code, with a search for lower electronic states (124 atoms): 26 s on one H200.", "rev-vdW-DF2 single points on 5 structures in our DFT code, with a search for lower electronic states (128 atoms): 295 s on 16 vCPUs (AMD EPYC).", "RPBE single points on 5 structures in our DFT code, with a search for lower electronic states (128 atoms): 179 s on 16 vCPUs (Intel Xeon).", "HSE06-D3(BJ) single points on 5 structures in our DFT code, with a search for lower electronic states (128 atoms): 4,137 s on 16 vCPUs (Intel Xeon).", "ωB97M-V single points on 5 structures in our DFT code, with a search for lower electronic states (128 atoms): 4,037 s on 16 vCPUs (Intel Xeon).", "r²SCAN+rVV10 force constants by finite differences in our DFT code, 6 runs (114 to 128 atoms): 434 to 1,815 s each on 16 vCPUs (AMD EPYC, Intel Xeon).", "r²SCAN+rVV10 force constants by finite differences in our DFT code, 2 runs (4 to 14 atoms): 61 to 642 s each on 8 vCPUs (AMD EPYC, AMD EPYC 9755).", "single points of a molecule or a capped cluster in HSE06-D3(BJ), ωB97M-V, r²SCAN+rVV10, in a triple-zeta basis, in our DFT code, 8 runs (4 to 28 atoms): 6 to 70 s each on 8 vCPUs (AMD EPYC, AMD EPYC 9755, Intel Xeon).", "CCSD(T) of a molecule or a capped cluster in a triple-zeta basis, with MP2 in a quadruple-zeta one, in our DFT code, 2 runs (14 to 24 atoms): 29 to 107 s each on 16 vCPUs (AMD EPYC).", "CCSD(T) of a molecule or a capped cluster in a triple-zeta basis, with MP2 in a quadruple-zeta one, in our DFT code, 2 runs (4 to 14 atoms): 12 to 185 s each on 8 vCPUs (AMD EPYC, AMD EPYC 9755).", "CCSD(T) of a molecule or a capped cluster in a triple-zeta basis, with MP2 in a quadruple-zeta one, in our DFT code, 4 runs (28 atoms): 238 to 350 s each on 32 vCPUs (AMD EPYC 9755)."]}